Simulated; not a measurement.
{"series": "Capture at the (0/-1) level of W on a cation's site, in several hosts", "what_changes": "the host", "about": "These values are gathered from the members' own records, and the series may have further members that aren't given here. A pair of members is compared in the methods that have both. The methods disagree on it if two put it in opposite orders, each by more than any stated margin, and it's otherwise too close to tell if one is within that margin. Signs are counted likewise. A percentage is null where the mean size is within the margin. Agreement between methods doesn't show that they're right.", "quantities": [{"quantity": "the level above the valence band, in eV", "methods_and_checks": ["DFT, in supercells of 120 to 224 sites, with the screened hybrid HSE06, r²SCAN with 1/ε∞ of exact exchange (DD-r²SCAN), the middle-range hybrid HISS and plain r²SCAN. Each has its own band edges and its own curves, along the line between the two charges' minima. A small v is a vacancy. HSE06's levels passed their lab check, missing 55 measured ones, mostly in Si, Ge and GaN, by 0.13 eV on average (10% of the gap), while HISS's and r²SCAN's failed it. HSE06's differences within a host missed by 0.14 eV, nearly their own mean size, its only three in oxides were about 0.4 eV too shallow, and no gate oxide or silicon nitride was checked."], "members": [{"member": "W_Ga in zinc-blende GaP", "HSE06": 1.54, "DD-r²SCAN": 1.55, "HISS": 1.84, "r²SCAN": 1.21}, {"member": "W_Zr in monoclinic ZrO₂", "HSE06": 4.82, "DD-r²SCAN": 5.15, "HISS": 5.39, "r²SCAN": 4.14}, {"member": "W_Al in wurtzite AlN", "note": "Its own record has further notes.", "HSE06": 4.56, "DD-r²SCAN": 5.05, "HISS": 5.07, "r²SCAN": 4.03}, {"member": "W_Hf in Hf₀.₅Zr₀.₅O₂ in hafnia's polar orthorhombic form, with Hf and Zr in alternate (001) planes", "HSE06": 4.74, "DD-r²SCAN": 5.07, "HISS": 5.36, "r²SCAN": 4.01}, {"member": "W_Hf in monoclinic HfO₂", "note": "Its own record has further notes.", "HSE06": 4.92, "DD-r²SCAN": 5.29, "HISS": 5.49, "r²SCAN": 4.2}, {"member": "W_Hf in polar orthorhombic HfO₂", "note": "Its own record has further notes.", "HSE06": 4.85, "DD-r²SCAN": 5.19, "HISS": 5.46, "r²SCAN": 4.1}, {"member": "W_Al in α-Al₂O₃", "note": "Its own record has further notes. ", "HSE06": 7.15, "DD-r²SCAN": 8.35, "HISS": 7.91, "r²SCAN": 6.36}], "agreement": {"margin": 0.03, "all methods": {"on_each_member's_sign": {"agree": 7, "disagree": 0}, "on_each_pair's_order": {"agree": 17, "too_close_to_tell": 3}}, "DD-r²SCAN against HSE06": {"on_each_member's_sign": {"agree": 7, "disagree": 0}, "on_each_pair's_order": {"agree": 19, "disagree": 0, "too_close_to_tell": 2}, "mean_difference": 0.439, "mean_absolute_difference_as_percent_of_the_mean_size": 9.4, "mean_absolute_difference_in_changes_between_members_as_percent_of_their_mean_size": 22.3}, "HISS against HSE06": {"on_each_member's_sign": {"agree": 7, "disagree": 0}, "on_each_pair's_order": {"agree": 18, "disagree": 0, "too_close_to_tell": 3}, "mean_difference": 0.563, "mean_absolute_difference_as_percent_of_the_mean_size": 12.1, "mean_absolute_difference_in_changes_between_members_as_percent_of_their_mean_size": 9.3}, "r²SCAN against HSE06": {"on_each_member's_sign": {"agree": 7, "disagree": 0}, "on_each_pair's_order": {"agree": 19, "disagree": 0, "too_close_to_tell": 2}, "mean_difference": -0.647, "mean_absolute_difference_as_percent_of_the_mean_size": 13.9, "mean_absolute_difference_in_changes_between_members_as_percent_of_their_mean_size": 10.6}}}, {"quantity": "the mean of the two charges' relaxation energies, in eV", "methods_and_checks": ["DFT, in supercells of 120 to 224 sites, with the screened hybrid HSE06, r²SCAN with 1/ε∞ of exact exchange (DD-r²SCAN), the middle-range hybrid HISS and plain r²SCAN. Each has its own band edges and its own curves, along the line between the two charges' minima. A small v is a vacancy. These missed their lab check: 20 in HSE06, mostly in GaN, were too large by 0.17 eV on average (53% of their mean), as an offset and not a factor, though changes within a host were good to 28%."], "members": [{"member": "W_Ga in zinc-blende GaP", "HSE06": 0.08, "DD-r²SCAN": 0.08, "HISS": 0.09, "r²SCAN": 0.08}, {"member": "W_Zr in monoclinic ZrO₂", "note": "HSE06's, DD-r²SCAN's, HISS's and r²SCAN's rest on an extended curve.", "HSE06": 1.28, "DD-r²SCAN": 1.35, "HISS": 1.44, "r²SCAN": 1.08}, {"member": "W_Al in wurtzite AlN", "note": "Its own record has further notes.", "HSE06": 0.78, "DD-r²SCAN": 0.87, "HISS": 0.85, "r²SCAN": 0.82}, {"member": "W_Hf in Hf₀.₅Zr₀.₅O₂ in hafnia's polar orthorhombic form, with Hf and Zr in alternate (001) planes", "note": "HSE06's, DD-r²SCAN's, HISS's and r²SCAN's rest on an extended curve.", "HSE06": 1.33, "DD-r²SCAN": 1.39, "HISS": 1.47, "r²SCAN": 1.2}, {"member": "W_Hf in monoclinic HfO₂", "note": "Its own record has further notes. HSE06's and r²SCAN's rest on an extended curve.", "HSE06": 1.39, "DD-r²SCAN": 1.44, "HISS": 1.5, "r²SCAN": 1.26}, {"member": "W_Hf in polar orthorhombic HfO₂", "note": "Its own record has further notes. r²SCAN's rests on an extended curve.", "HSE06": 1.39, "DD-r²SCAN": 1.45, "HISS": 1.5, "r²SCAN": 1.29}, {"member": "W_Al in α-Al₂O₃", "note": "Its own record has further notes. ", "HSE06": 1.32, "DD-r²SCAN": 1.35, "HISS": 1.32, "r²SCAN": 1.35}], "agreement": {"margin": 0.03, "all methods": {"on_each_member's_sign": {"agree": 7, "disagree": 0}, "on_each_pair's_order": {"agree": 13, "disagree": 4, "too_close_to_tell": 4}}, "DD-r²SCAN against HSE06": {"on_each_member's_sign": {"agree": 7, "disagree": 0}, "on_each_pair's_order": {"agree": 18, "disagree": 0, "too_close_to_tell": 3}, "mean_difference": 0.0514, "mean_absolute_difference_as_percent_of_the_mean_size": 4.8, "mean_absolute_difference_in_changes_between_members_as_percent_of_their_mean_size": 6.9}, "HISS against HSE06": {"on_each_member's_sign": {"agree": 7, "disagree": 0}, "on_each_pair's_order": {"agree": 15, "too_close_to_tell": 5}, "mean_difference": 0.0857, "mean_absolute_difference_as_percent_of_the_mean_size": 7.9, "mean_absolute_difference_in_changes_between_members_as_percent_of_their_mean_size": 15.0}, "r²SCAN against HSE06": {"on_each_member's_sign": {"agree": 7, "disagree": 0}, "on_each_pair's_order": {"agree": 17, "disagree": 2, "too_close_to_tell": 2}, "mean_difference": -0.07, "mean_absolute_difference_as_percent_of_the_mean_size": 8.3, "mean_absolute_difference_in_changes_between_members_as_percent_of_their_mean_size": 22.5}}}, {"quantity": "the classical barrier to capturing an electron, in eV, where the level is in the gap and the curves give one under 2.5", "methods_and_checks": ["DFT, in supercells of 120 to 224 sites, with the screened hybrid HSE06, r²SCAN with 1/ε∞ of exact exchange (DD-r²SCAN), the middle-range hybrid HISS and plain r²SCAN. Each has its own band edges and its own curves, along the line between the two charges' minima. A small v is a vacancy. These missed their lab check: half of 16 in HSE06 were 0.12 to 2.3 eV where the measured activation energy is under 0.09, so a high one doesn't show that the real capture is slow."], "members": [{"member": "W_Ga in zinc-blende GaP", "HSE06": 1.22, "DD-r²SCAN": 1.59, "HISS": 1.06, "r²SCAN": 1.06}, {"member": "W_Zr in monoclinic ZrO₂", "note": "DD-r²SCAN's, HISS's and r²SCAN's rest on an extended curve.", "DD-r²SCAN": 0.05}, {"member": "W_Al in wurtzite AlN", "note": "Its own record has further notes.", "HSE06": 0.08, "r²SCAN": 0.02}, {"member": "W_Hf in Hf₀.₅Zr₀.₅O₂ in hafnia's polar orthorhombic form, with Hf and Zr in alternate (001) planes", "note": "HSE06's, DD-r²SCAN's, HISS's and r²SCAN's rest on an extended curve.", "HSE06": 0.04, "DD-r²SCAN": 0.0, "HISS": 0.02}, {"member": "W_Hf in monoclinic HfO₂", "note": "Its own record has further notes. HSE06's and r²SCAN's rest on an extended curve.", "HSE06": 0.07, "DD-r²SCAN": 0.01, "HISS": 0.04}, {"member": "W_Hf in polar orthorhombic HfO₂", "note": "Its own record has further notes. DD-r²SCAN's and r²SCAN's rest on an extended curve.", "HSE06": 0.0, "DD-r²SCAN": 0.02, "HISS": 0.0, "r²SCAN": 0.03}, {"member": "W_Al in α-Al₂O₃", "note": "Its own record has further notes. ", "HSE06": 0.01, "DD-r²SCAN": 0.08, "HISS": 0.02, "r²SCAN": 0.05}]}, {"quantity": "the classical barrier to capturing a hole, in eV, where the level is in the gap and the curves give one under 2.5", "methods_and_checks": ["DFT, in supercells of 120 to 224 sites, with the screened hybrid HSE06, r²SCAN with 1/ε∞ of exact exchange (DD-r²SCAN), the middle-range hybrid HISS and plain r²SCAN. Each has its own band edges and its own curves, along the line between the two charges' minima. A small v is a vacancy. These missed their lab check: half of 16 in HSE06 were 0.12 to 2.3 eV where the measured activation energy is under 0.09, so a high one doesn't show that the real capture is slow."], "members": [{"member": "W_Ga in zinc-blende GaP", "note": "HSE06's is over 2.5."}, {"member": "W_Zr in monoclinic ZrO₂", "note": "HSE06's is over 2.5."}, {"member": "W_Al in wurtzite AlN", "note": "Its own record has further notes. HSE06's is over 2.5."}, {"member": "W_Hf in Hf₀.₅Zr₀.₅O₂ in hafnia's polar orthorhombic form, with Hf and Zr in alternate (001) planes", "note": "HSE06's is over 2.5."}, {"member": "W_Hf in monoclinic HfO₂", "note": "Its own record has further notes. HSE06's is over 2.5. r²SCAN's rests on an extended curve."}, {"member": "W_Hf in polar orthorhombic HfO₂", "note": "Its own record has further notes. HSE06's is over 2.5. r²SCAN's rests on an extended curve."}, {"member": "W_Al in α-Al₂O₃", "note": "Its own record has further notes. HSE06's is over 2.5."}]}]}